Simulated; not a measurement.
{"formula": "CaMgF4", "space_group": "Cmc2_1", "property": "band gap", "method": {"name": "HSE06, without phonons or spin–orbit coupling, but for the values that name the coupling", "program": "dft"}, "notes": ["HSE06's band edges were sought on its k-mesh, at points where the ground state's bands lie at or near their edges, and where its own levels pointed to a narrower gap. So a place that symmetry doesn't fix is usually taken from those bands, and is only rough.", "Coordinates of k are in the reciprocal axes of the conventional cell."], "caution": "The crystal's structure or ground state is in some doubt; see the notes after the results.", "values": {"band_gap_eV": 9.07, "gap_type": "indirect", "valence_top_at": "near k = (0.5, 0.5, 0.19)", "conduction_bottom_at": "Γ", "least_direct_gap_eV": 9.1, "least_direct_gap_at": "Γ", "band_gap_with_spin_orbit_eV": 9.07}, "structure": {"cell": {"a": 3.823, "b": 14.432, "c": 5.364}, "sites": [["Ca", "4a", 0, 0.1698, 0], ["Mg", "4a", 0, 0.4156, 0.0614], ["F", "4a", 0, 0.0952, 0.594], ["F", "4a", 0, 0.2946, 0.2629], ["F", "4a", 0, 0.3354, 0.7653], ["F", "4a", 0, 0.4637, 0.4089]], "relaxed_in": "r²SCAN", "starting_structure": "a calculated one from the Alexandria database"}, "ground_state": {"method": "r²SCAN", "program": "dft", "energy_above_hull_meV_per_atom": 63, "band_gap_eV": 7.65, "magnetic_order": "none"}, "notes_on_the_results": {"notes": ["Spin–orbit coupling doesn't change the gap in r²SCAN on this structure, and so is taken not to change HSE06's.", "The remaining notes are on the crystal's structure and ground state.", "The crystal's relaxation began in space group Cm with 12 atoms in the primitive cell, and ended within 0.03 Å of the higher symmetry of space group Cmc2_1.", "Another structure of this formula, one from Alexandria in space group C2/c, lies 26 meV per atom below the crystal."], "on_the_method": {"known_error": "In our tests on 19 halides to which it gave over 6 eV, HSE06 was 2 eV narrower than the measured gap on average."}}, "run_times": {"this_property": ["HSE06 single point with band energies (12 atoms, 36 k-points, bands at 4 k-points): 12 s on 16 vCPUs (AMD EPYC).", "r²SCAN+SOC single point with band energies (12 atoms, 72 k-points, with a search for the band edges over many further k-points): 23 s on 16 vCPUs (AMD EPYC).", "Together these used 9.3 vCPU-minutes.", "Of these, the runs added for a study of the band edges with spin–orbit coupling (methods run: r²SCAN+SOC) used 6.1 vCPU-minutes.", "A calculation may also rest on runs that weren't added for it."]}}